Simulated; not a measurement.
{"formula": "Cs2NaAlF6", "space_group": "R-3m", "property": "electric field gradients and quadrupole couplings", "method": {"name": "r²SCAN", "program": "dft", "known_error": "In our tests on 74 crystals, 83 quadrupole couplings of various elements lay typically 10% from the measured ones, and within 25% four times in five, though small ones can be far off."}, "notes": ["The gradients are for atoms at rest. Vzz is the tensor's principal value of largest size. A coupling is the size of eQVzz/h, for the isotope's tabulated quadrupole moment Q (Stone, IAEA, INDC(NDS)-0833, 2021). A site's number counts its element's sites in the structure's order.", "The remaining notes are on the crystal's structure and ground state.", "The gap of a halide in r²SCAN is typically 25 to 35% too narrow, by our tests."], "caution": "The crystal's structure or ground state is in some doubt; see the notes after the results.", "structure": {"cell": {"a": 6.168, "c": 29.746}, "sites": [["Cs", "6c", 0, 0, 0.128], ["Cs", "6c", 0, 0, 0.2808], ["Na", "6c", 0, 0, 0.402], ["Al", "3a", 0, 0, 0], ["Al", "3b", 0, 0, 0.5], ["F", "18h", 0.1368, 0.8632, 0.4635], ["F", "18h", 0.1411, 0.8589, 0.035]], "relaxed_in": "r²SCAN", "starting_structure": "a measured one from the Crystallography Open Database"}, "values": {"sites": {"Cs1": {"Vzz_1e21_V_per_m2": 0.45, "asymmetry": 0.0, "isotope": "133Cs", "quadrupole_coupling_size_MHz": 0.037, "highest_NQR_line_MHz": 0.008}, "Cs2": {"Vzz_1e21_V_per_m2": 3.24, "asymmetry": 0.0, "isotope": "133Cs", "quadrupole_coupling_size_MHz": 0.269, "highest_NQR_line_MHz": 0.058}, "Na": {"Vzz_1e21_V_per_m2": -0.136, "asymmetry": 0.0, "isotope": "23Na", "quadrupole_coupling_size_MHz": 0.341, "highest_NQR_line_MHz": 0.17}, "Al1": {"Vzz_1e21_V_per_m2": 0.21, "asymmetry": 0.0, "Vzz_axis": "along c", "isotope": "27Al", "quadrupole_coupling_size_MHz": 0.745, "highest_NQR_line_MHz": 0.223}, "Al2": {"Vzz_1e21_V_per_m2": -0.34, "asymmetry": 0.0, "Vzz_axis": "along c", "isotope": "27Al", "quadrupole_coupling_size_MHz": 1.22, "highest_NQR_line_MHz": 0.365}, "F1": {"Vzz_1e21_V_per_m2": 5.92, "asymmetry": 0.16}, "F2": {"Vzz_1e21_V_per_m2": 6.69, "asymmetry": 0.01}}}, "ground_state": {"method": "r²SCAN", "program": "dft", "energy_above_hull_meV_per_atom": 0, "magnetic_order": "none"}, "notes_on_the_results": {"notes": ["By Löwdin's projections, Al1's p orbital along the axis of Vzz holds 0.38 electrons, and the two across it 0.38 each on average; Al2's p orbital along the axis of Vzz holds 0.40 electrons, and the two across it 0.39 each on average. These counts move charge from anions to cations, so they compare only between sites with like neighbours, and to about 0.03 electron. In our tests an imbalance of under 0.2 electron followed the gradient poorly.", "The remaining notes are on the crystal's structure and ground state.", "Learned potentials relaxed some other structures of this formula and put them higher, and DFT didn't calculate them, so one may still be lower."]}, "run_times": {"this_property": ["r²SCAN single point with electric field gradients (20 atoms, 108 k-points): 9 s on 4 vCPUs (AMD EPYC).", "r²SCAN single point (20 atoms, 108 k-points): 17 s on 4 vCPUs (AMD EPYC).", "Together these used 1.7 vCPU-minutes."]}}